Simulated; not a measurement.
{"material": "monolayer GaSe on Pd(100)", "family": "contacts to monolayer semiconductors", "design": {"channel": "GaSe", "contact": "Pd", "face": "(100)"}, "system": "monolayer GaSe on Pd(100)", "channel": "GaSe", "contact": "Pd", "contact_structure": "fcc", "contact_face": "(100)", "method": "One unstrained sheet on a slab of the contact, relaxed in r²SCAN+rVV10 by our DFT code, with 0.1 eV of Gaussian smearing, from a structure that the learned potential PET-MAD had chosen and relaxed. The free sheet's HSE06 band edges, with spin–orbit shifts from r²SCAN in VASP, are placed by the electrostatic potential at the sheet's innermost atoms. The values are the cells' weighted mean.", "check_against_measurements": {"summary": "Against published spectra of 18 monolayers on clean conductors (such as those of Bruix et al.), hole barriers were 0.20 eV off (root mean square, and 0.64 at worst), and the change from one channel to another 0.13 eV off, while three monolayer transistors' electron barriers (Xing et al. and Liu et al.) were 0.16 to 0.63 eV under the calculated ones. The change from one contact to another is much less sure: in those spectra it was 0.23 eV off, no better than predicting no change (0.20), and in devices, mostly of thicker flakes that were calculated as one sheet, it was 0.34 eV off against 0.42, a gain that rests on one laboratory's series, with only 5 of 14 large calculated changes measured at half their size or more. One more measured contact gave no result, as its relaxation didn't settle. A later comparison, with one spectrum each of MoSSe, WSSe, PtTe₂, phosphorene, arsenene and PbI₂ (such as that of Sakano et al.), was worse: their hole barriers were 0.38 eV off (0.73 for phosphorene), and a change of channel 0.41 eV, against 0.73 for predicting none. Beyond those, only the dichalcogenides of Mo and W, PtSe₂, InSe and GaSe were compared. The other properties, the metallic compounds and most of the other contacts weren't.", "properties": {"electron barrier": {"bar": "missed, with an error of 0.23 eV in a change of contact in spectra, against 0.20 for predicting no change, though it met the bar in devices and, over all the spectra, for a change of channel", "least_change_taken_as_resolved": "0.45 eV"}, "hole barrier": {"bar": "missed, with an error of 0.23 eV in a change of contact in spectra, against 0.20 for predicting no change, though it met the bar in devices and, over all the spectra, for a change of channel", "least_change_taken_as_resolved": "0.45 eV"}}, "failed": {"a barrier's change between two contacts, against spectra": "an error in a change of 0.23 eV, against a bar of 0.40 and 0.20 for predicting no change, though it beat that against devices"}}, "limits": "This is an ideal, clean and static contact to an undoped sheet, unlike a metal that is evaporated straight onto one. The free sheet's edges are moved rigidly, which leaves out the contact's screening of the gap and the mixing of their states. Barriers read from transistors can be far lower. Only pure Fe, Co and Ni have spin, and no charge density wave is looked for, though a contact's free top layer can relax into one. The sheet can shift one thin slab's work function by up to about 0.3 eV.", "caution": "Some of these results are doubtful; see the notes after them.", "definitions": "The electron barrier is the sheet's conduction edge less the Fermi level, and the hole barrier the Fermi level less its valence edge. The spacing is between the two facing planes of atoms. The work of separation parts the two without letting either relax.", "free_sheet": {"structure": "GaSe type", "lattice_A": [3.75, 3.75], "ionisation_energy_eV": 6.312, "electron_affinity_eV": 3.324}, "values": {"electron_barrier_eV": 1.199, "hole_barrier_eV": 1.789, "work_function_of_slab_underside_eV": 5.195, "vacuum_level_change_on_adding_sheet_eV": -0.658, "rigid_work_of_separation_J_per_m2": 1.264, "spacing_between_outer_planes_A": 2.218}, "cells": [{"contact_thickness": "5 planes", "contact_strains": [0.0021, -0.0358], "area_A2": 36.54, "weight": 0.5, "values": {"electron_barrier_eV": 1.201, "hole_barrier_eV": 1.787, "work_function_of_slab_underside_eV": 5.192, "vacuum_level_change_on_adding_sheet_eV": -0.654, "rigid_work_of_separation_J_per_m2": 1.285, "spacing_between_outer_planes_A": 2.214}, "largest_force_eV_per_A": 0.027, "structure_from_learned_potential": {"cell_A": [[3.75, 0.0, 0.0], [-1.875, 9.743, 0.0], [0.0, 0.0, 29.137]], "symbols": ["Ga", "Ga", "Se", "Se", "Ga", "Ga", "Se", "Se", "Ga", "Ga", "Se", "Se", "Pd", "Pd", "Pd", "Pd", "Pd", "Pd", "Pd", "Pd", "Pd", "Pd", "Pd", "Pd", "Pd", "Pd", "Pd", "Pd", "Pd", "Pd", "Pd", "Pd", "Pd", "Pd", "Pd", "Pd", "Pd"], "positions_A": [[1.105, 8.888, 20.972], [1.091, 8.896, 18.526], [1.092, 11.064, 22.111], [1.086, 11.015, 17.253], [2.965, 12.133, 20.911], [2.958, 12.132, 18.436], [2.967, 14.282, 22.132], [2.937, 14.316, 17.254], [1.09, 15.366, 20.963], [1.087, 15.345, 18.507], [1.103, 17.539, 22.138], [1.112, 17.532, 17.374], [1.866, 1.956, 15.039], [0.01, 0.0, 15.049], [1.88, 5.848, 15.052], [-0.012, 3.89, 15.037], [0.014, 7.793, 15.041], [0.0, 1.949, 13.017], [1.875, 0.0, 13.017], [0.0, 5.846, 13.017], [1.875, 3.897, 13.017], [1.875, 7.795, 13.017], [1.875, 1.949, 11.007], [0.0, 0.0, 11.007], [1.875, 5.846, 11.007], [0.0, 3.897, 11.007], [0.0, 7.795, 11.007], [0.0, 1.949, 8.992], [1.875, 0.0, 8.992], [0.0, 5.846, 8.992], [1.875, 3.897, 8.992], [1.875, 7.795, 8.992], [1.875, 1.949, 7.0], [0.0, 0.0, 7.0], [1.875, 5.846, 7.0], [0.0, 3.897, 7.0], [0.0, 7.795, 7.0]]}, "structure_after_dft": {"cell_A": [[3.75, 0.0, 0.0], [-1.875, 9.743, 0.0], [0.0, 0.0, 29.137]], "symbols": ["Ga", "Ga", "Se", "Se", "Ga", "Ga", "Se", "Se", "Ga", "Ga", "Se", "Se", "Pd", "Pd", "Pd", "Pd", "Pd", "Pd", "Pd", "Pd", "Pd", "Pd", "Pd", "Pd", "Pd", "Pd", "Pd", "Pd", "Pd", "Pd", "Pd", "Pd", "Pd", "Pd", "Pd", "Pd", "Pd"], "positions_A": [[1.087, 8.887, 20.941], [1.074, 8.906, 18.505], [1.089, 11.061, 22.072], [1.11, 11.027, 17.211], [2.964, 12.13, 20.886], [2.984, 12.141, 18.424], [2.975, 14.281, 22.087], [2.944, 14.326, 17.216], [1.1, 15.367, 20.932], [1.094, 15.354, 18.491], [1.087, 17.537, 22.092], [1.094, 17.541, 17.337], [1.871, 1.959, 15.036], [0.014, 0.002, 15.056], [1.88, 5.842, 15.063], [-0.01, 3.884, 15.029], [0.006, 7.794, 15.02], [0.0, 1.949, 13.017], [1.875, 0.0, 13.017], [0.0, 5.846, 13.017], [1.875, 3.897, 13.017], [1.875, 7.795, 13.017], [1.875, 1.949, 11.012], [0.0, 0.0, 11.012], [1.875, 5.846, 11.012], [0.0, 3.897, 11.012], [0.0, 7.795, 11.012], [0.0, 1.949, 9.016], [1.875, 0.0, 9.016], [0.0, 5.846, 9.016], [1.875, 3.897, 9.016], [1.875, 7.795, 9.016], [1.875, 1.949, 7.037], [0.0, 0.0, 7.037], [1.875, 5.846, 7.037], [0.0, 3.897, 7.037], [0.0, 7.795, 7.037]]}}, {"contact_thickness": "6 planes", "contact_strains": [0.0021, -0.0358], "area_A2": 36.54, "weight": 0.5, "values": {"electron_barrier_eV": 1.197, "hole_barrier_eV": 1.791, "work_function_of_slab_underside_eV": 5.198, "vacuum_level_change_on_adding_sheet_eV": -0.662, "rigid_work_of_separation_J_per_m2": 1.243, "spacing_between_outer_planes_A": 2.221}, "largest_force_eV_per_A": 0.027, "structure_from_learned_potential": {"cell_A": [[3.75, 0.0, 0.0], [-1.875, 9.743, 0.0], [0.0, 0.0, 31.151]], "symbols": ["Ga", "Ga", "Se", "Se", "Ga", "Ga", "Se", "Se", "Ga", "Ga", "Se", "Se", "Pd", "Pd", "Pd", "Pd", "Pd", "Pd", "Pd", "Pd", "Pd", "Pd", "Pd", "Pd", "Pd", "Pd", "Pd", "Pd", "Pd", "Pd", "Pd", "Pd", "Pd", "Pd", "Pd", "Pd", "Pd", "Pd", "Pd", "Pd", "Pd", "Pd"], "positions_A": [[1.086, 6.292, 22.927], [1.081, 6.291, 20.453], [1.088, 8.442, 24.146], [1.059, 8.474, 19.269], [2.962, 9.525, 22.976], [2.959, 9.504, 20.521], [2.974, 11.698, 24.151], [2.984, 11.691, 19.388], [1.101, 12.79, 22.986], [1.088, 12.798, 20.54], [1.088, 14.967, 24.125], [1.082, 14.918, 19.27], [1.889, 1.947, 17.055], [0.004, 0.003, 17.066], [1.867, 5.853, 17.053], [0.01, 3.898, 17.063], [-0.011, 7.788, 17.052], [0.0, 1.949, 15.031], [1.875, 0.0, 15.031], [0.0, 5.846, 15.031], [1.875, 3.897, 15.031], [1.875, 7.795, 15.031], [1.875, 1.949, 13.018], [0.0, 0.0, 13.018], [1.875, 5.846, 13.018], [0.0, 3.897, 13.018], [0.0, 7.795, 13.018], [0.0, 1.949, 11.006], [1.875, 0.0, 11.006], [0.0, 5.846, 11.006], [1.875, 3.897, 11.006], [1.875, 7.795, 11.006], [1.875, 1.949, 8.993], [0.0, 0.0, 8.993], [1.875, 5.846, 8.993], [0.0, 3.897, 8.993], [0.0, 7.795, 8.993], [0.0, 1.949, 7.0], [1.875, 0.0, 7.0], [0.0, 5.846, 7.0], [1.875, 3.897, 7.0], [1.875, 7.795, 7.0]]}, "structure_after_dft": {"cell_A": [[3.75, 0.0, 0.0], [-1.875, 9.743, 0.0], [0.0, 0.0, 31.151]], "symbols": ["Ga", "Ga", "Se", "Se", "Ga", "Ga", "Se", "Se", "Ga", "Ga", "Se", "Se", "Pd", "Pd", "Pd", "Pd", "Pd", "Pd", "Pd", "Pd", "Pd", "Pd", "Pd", "Pd", "Pd", "Pd", "Pd", "Pd", "Pd", "Pd", "Pd", "Pd", "Pd", "Pd", "Pd", "Pd", "Pd", "Pd", "Pd", "Pd", "Pd", "Pd"], "positions_A": [[1.088, 6.284, 22.897], [1.107, 6.302, 20.437], [1.097, 8.435, 24.096], [1.066, 8.486, 19.23], [2.972, 9.522, 22.942], [2.966, 9.516, 20.503], [2.96, 11.691, 24.104], [2.97, 11.702, 19.353], [1.086, 12.785, 22.954], [1.075, 12.81, 20.519], [1.088, 14.959, 24.084], [1.108, 14.931, 19.226], [1.878, 1.947, 17.029], [0.004, -0.003, 17.069], [1.873, 5.858, 17.044], [0.012, 3.899, 17.061], [-0.008, 7.782, 17.038], [0.0, 1.949, 15.023], [1.875, 0.0, 15.023], [0.0, 5.846, 15.023], [1.875, 3.897, 15.023], [1.875, 7.795, 15.023], [1.875, 1.949, 13.018], [0.0, 0.0, 13.018], [1.875, 5.846, 13.018], [0.0, 3.897, 13.018], [0.0, 7.795, 13.018], [0.0, 1.949, 11.017], [1.875, 0.0, 11.017], [0.0, 5.846, 11.017], [1.875, 3.897, 11.017], [1.875, 7.795, 11.017], [1.875, 1.949, 9.023], [0.0, 0.0, 9.023], [1.875, 5.846, 9.023], [0.0, 3.897, 9.023], [0.0, 7.795, 9.023], [0.0, 1.949, 7.043], [1.875, 0.0, 7.043], [0.0, 5.846, 7.043], [1.875, 3.897, 7.043], [1.875, 7.795, 7.043]]}}], "notes_on_the_results": {"notes": ["the sheet is chemically bound, by over 1 J/m², so mixed states may lie in its gap, and the barriers only say where the free sheet's edges would lie"]}, "run_times": ["starting structure from the learned potential PET-MAD, 2 runs (37 to 42 atoms): 39 to 42 s each on 16 vCPUs (AMD EPYC).", "r²SCAN+rVV10 relaxation in our DFT code, 2 runs (37 to 42 atoms): 88 to 201 s each on 16 vCPUs (AMD EPYC).", "r²SCAN+rVV10 single point in our DFT code, 2 runs (37 to 42 atoms): 98 to 210 s each on 16 vCPUs (AMD EPYC).", "r²SCAN+rVV10 single points on the whole and its two parts in our DFT code, 2 runs (37 to 42 atoms): 67 to 114 s each on 16 vCPUs (AMD EPYC)."]}